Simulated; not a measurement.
{"formula": "AlAs", "space_group": "P6_3mc", "property": "point defect", "of": {"defect": "interstitial As"}, "method": {"name": "HSE06 supercell at one k-point, with the atoms held where r²SCAN left them after a search in PBEsol, and corrected for its size", "program": "VASP 6.6.1, with our DFT code for the band gap and the permittivities, and pydefect 0.10.1 for the correction", "known_error": "This sort of defect wasn't checked systematically, but donors' levels deeper than 0.1 eV were 0.3 eV from measured ones on average, and anion vacancies' 0.5 eV; it binds localised holes less deeply than our study in r²SCAN, by up to 2 eV in the widest gaps."}, "notes": ["Charges from +3 to −3 were calculated, in a supercell of 48 atoms whose images lie 10.4 Å apart. There, at one mean-value k-point, away from Γ, VASP relaxed 27 defect structures with PBEsol, and then, with r²SCAN, the best at each charge that the defect held. A relaxation stops, often at its first step in the second functional, once it is predicted to gain under 4 meV more in the first or 8 meV in the second, and that gain is counted. One that runs out of steps may have up to 50 meV left. The size correction (after Kumagai and Oba) uses a static permittivity of 10.0 to 10.7 by axis.", "Each charge's spin was chosen at a k-point that splits degenerate levels, and in PBEsol unless another came close there, so a higher one may be the true one. Only the nearest neighbours are listed, so longer bonds may be left out.", "The remaining notes are on the crystal's structure and ground state.", "The gap in r²SCAN is typically 20 to 30% too narrow, by our tests."], "caution": "Some of these results are doubtful; see the notes after them.", "values": {"host_band_gap_eV": 2.39, "stable_charges": [3, 1, 0, -1], "further_charges_may_be_stable": true, "transition_levels": [{"charges": "+3/+1", "above_valence_band_eV": 0.15, "below_conduction_band_eV": 2.24}, {"charges": "+1/0", "above_valence_band_eV": 0.49, "below_conduction_band_eV": 1.9}, {"charges": "0/-1", "above_valence_band_eV": 1.13, "below_conduction_band_eV": 1.27}]}, "structure": {"cell": {"a": 4.007, "c": 6.586}, "sites": [["Al", "2b", "1/3", "2/3", 0], ["As", "2b", "1/3", "2/3", 0.3744]], "relaxed_in": "r²SCAN", "starting_structure": "a calculated one from the Alexandria database"}, "ground_state": {"method": "r²SCAN", "program": "our DFT code", "energy_above_hull_meV_per_atom": 6, "magnetic_order": "none"}, "notes_on_the_results": {"notes": ["VASP then ran HSE06 on seven of the defect's structures and on the perfect cell, with the atoms held. Those are the states that were stable in r²SCAN or might become so, and the hybrid hasn't tested any other charge. The valence-band top is the perfect cell's highest level, moved by r²SCAN's step from its k-point to the true top, and the gap of 2.4 eV is HSE06's by our DFT code.", "As the Fermi level rises through the gap, the defect's charge goes from +3 to +1, then 0, then −1. (+3/+1) lies 0.15 eV above the valence-band top and 2.24 eV below the conduction-band bottom. It takes more than one electron at once, but there the charge +2 lies 0.09 eV higher, so near that a negative U isn't shown. (+1/0) lies 0.49 eV above the valence-band top and 1.90 eV below the conduction-band bottom. (0/−1) lies 1.13 eV above the valence-band top and 1.27 eV below the conduction-band bottom.", "Counting from the valence-band top, the study from r²SCAN's energies, in the same gap, has (+3/+1) at 0.14 eV; (+1/0) unsettled at 0.45 eV; (0/−1) at 1.16 eV. That study's energy at a charge of 0 isn't plain r²SCAN's, whose self-interaction tends to spread a carrier. The trapped hole's energy is taken from its orbital, as calculated in the same structure without that carrier.", "At a charge of −1, it has 3 Al at 2.34 to 2.53 Å and 1 As at 2.50 Å, and one As atom has moved 1.3 Å away from it. At a charge of 0, with one unpaired electron and 60% of the atoms' spin on two As, it has 3 Al at 2.39 to 2.61 Å and 1 As at 2.43 Å, and one As atom has moved 1.3 Å away from it. At a charge of +1, it has 1 As at 2.38 Å and 3 Al at 2.45 to 2.70 Å, and one As atom has moved 1.3 Å away from it. At a charge of +3, it has 3 Al at 2.71 Å and 6 As at 2.72 to 2.86 Å.", "With self-interaction taken out, the study in r²SCAN traps a hole 1.16 eV from the valence-band top, at a charge of 0. Methods can differ by half an eV or more on such a carrier, even on one structure.", "That near the valence-band top, and at so high a charge, (+3/+1) may not lie in the gap at all, given the error of the correction for the cell's size. The search stops at a charge of +3, though the defect has more electrons to lose. So a level may be missing where the Fermi level is low.", "The remaining notes are on the crystal's structure and ground state.", "The crystal lies 6 meV per atom above another structure of this formula, a measured one (COD 1540257) in space group F-43m."]}, "run_times": {"this_property": ["Our DFT code, r²SCAN single point (4 atoms, 144 k-points): 5 s on 4 vCPUs (Intel Xeon).", "Our DFT code, HSE06 single point with band energies (4 atoms, 144 k-points, bands at 1 k-point): 11 s on 16 vCPUs (Intel Xeon).", "Our DFT code, r²SCAN single point with band energies (4 atoms, 245 k-points, bands at 4 k-points): 6 s on 4 vCPUs (Intel Xeon).", "Our DFT code, r²SCAN DFPT Γ-point phonons, permittivity and Born charges with their ground state (4 atoms, 196 k-points, 600-point k-mesh for the density and further k-points of its own for the field's response): 38 s on 4 vCPUs (AMD EPYC).", "pydefect, finite-size charge corrections, 42 runs: 2 to 5 s each on 4 vCPUs, summing to 2.2 min.", "Its runs, timed or not, include those on the perfect crystal, and the semilocal search for the defect's structures."]}}